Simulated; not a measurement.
{"formula": "Ba2CuO2Br", "space_group": "R-3m", "property": "Bader charges", "method": {"name": "r²SCAN+rVV10, with Bader's analysis of the density", "program": "our DFT code", "known_error": "In our tests on over 100 crystals, our DFT code's and VASP's mean charges of an element differed by 0.01 e in the median, and by about 0.3 e at most, in perchlorates, where our DFT code's match a calculation with all the electrons."}, "notes": ["A Bader charge is not an oxidation state: in a salt it's usually smaller, and in an alloy it also counts how the atoms share the space.", "Our own script averages the atoms' charges, and gives any maximum of the density on a bond between two like atoms of a non-metal or metalloid to those atoms.", "The remaining notes are on the crystal's structure and ground state.", "r²SCAN+rVV10 puts Cu's and Ag's filled d levels too high, so such a compound's gap is typically 0.8 to 1.5 eV too narrow, and can close."], "values": {"mean_charges_e": {"Ba": 1.52, "Cu": 0.42, "O": -1.33, "Br": -0.8}, "mean_basin_volumes_Å3": {"Ba": 27.3, "Cu": 25.3, "O": 17.5, "Br": 39.3}}, "structure": {"cell": {"a": 4.287, "c": 29.032}, "sites": [["Ba", "6c", 0, 0, 0.2484], ["Cu", "3a", 0, 0, 0], ["O", "6c", 0, 0, 0.0615], ["Br", "3b", 0, 0, 0.5]], "relaxed_in": "r²SCAN+rVV10", "starting_structure": "a measured one from the Crystallography Open Database"}, "ground_state": {"method": "r²SCAN+rVV10", "program": "our DFT code", "energy_above_hull_meV_per_atom": 0, "magnetic_order": "none"}, "run_times": {"this_property": ["Our DFT code, r²SCAN+rVV10 single point with Bader charges (6 atoms, 338 k-points): 12 s on 4 vCPUs (AMD EPYC)."]}}